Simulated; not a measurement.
{"formula": "Zr2Fe2Si2C", "space_group": "C2/m", "property": "magnetic ground state among collinear orders", "method": {"name": "r²SCAN", "program": "dft", "known_error": "On metals of V to Ni other than oxides and halides in our tests, it told rightly whether a magnet has a net moment or is an antiferromagnet in 82 of 96, made strong magnets' net moments 14% too large on average, and gave moments to 13 of 22 that have no magnetic order. Its competing phases and elements may have used any of our builds. Put on one zero, their energies agreed within 0.13 meV per atom in nine of ten, but about one magnetic run in fifty ended in another state."}, "notes": ["The moments are spins alone, and a site's is that within a sphere whose radius is about 0.4 of its atom's shortest bond.", "r²SCAN puts the magnetic metals Cr, Fe and Co too low in energy beside many of their compounds, so one that has been made can seem unstable, most of all where that element is among its competing phases.", "Plain r²SCAN's moments in the antiferromagnetic metals that we tested were about right where the measured ones are large, but 1 to 2 μB too high where those are about 2 μB or less. Plain r²SCAN also gives moments, small or large, to many metals that have no magnetic order."], "caution": "Some of these results are doubtful; see the notes after them.", "structure": {"cell": {"a": 10.161, "b": 3.595, "c": 6.533, "beta": 124.84}, "sites": [["Zr", "4i", 0.4335, 0, 0.7081], ["Fe", "4i", 0.2075, 0, 0.0898], ["Si", "4i", 0.1394, 0, 0.6674], ["C", "2a", 0, 0, 0]], "relaxed_in": "r²SCAN", "starting_structure": "a calculated one, made by putting other elements into a structure from the Materials Project or the Crystallography Open Database and relaxing it with the learned potential PET-OMat"}, "values": {"magnetic_order": "antiferromagnetic", "kind_of_order_is_decided_in_this_method": true, "net_moment_μB_per_formula_unit": 0.0, "site_moments_μB": {"Fe": [2.05, -2.05]}, "list_of_orders": [{"order": "the ground state's order (spins opposed in none of the Fe–Fe pairs at 2.56 Å, all at 3.66 Å and 1/3 at 5.24 Å)", "energy_meV_per_magnetic_atom": -74}, {"order": "spins opposed in none of the Fe–Fe pairs at 2.56 Å, all at 3.66 Å and 2/3 at 5.24 Å", "energy_meV_per_magnetic_atom": -50}, {"order": "parallel spins", "energy_meV_per_magnetic_atom": 0}, {"order": "spins opposed in half of the Fe–Fe pairs at 2.56 Å, all at 3.66 Å and 1/3 at 5.24 Å", "energy_meV_per_magnetic_atom": 7.1}, {"order": "spins opposed in all of the Fe–Fe pairs at 2.56 Å, all at 3.66 Å and all at 5.24 Å", "energy_meV_per_magnetic_atom": 143}]}, "ground_state": {"method": "r²SCAN", "program": "dft", "energy_above_hull_meV_per_atom": 52}, "notes_on_the_results": {"notes": ["By their coarse meshes of k-points, the list's energies can be several meV off.", "Spins are parallel out to 3.60 Å, and opposed in all of the Fe–Fe pairs at 3.68 Å and in all at 5.14 Å. The spins form alternating (101) layers, 1.8 Å apart.", "This is the lowest state found from 26 collinear starts. The list's distances and energies, per Fe, are from rougher runs with fewer k-points, on one structure close to the final one. With the two compared states relaxed and with the full k-points, this state lies 46 meV per Fe below parallel spins. The list leaves out further states, from +65 up."]}}